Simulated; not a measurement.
{"formula": "BaPdCuSb2", "space_group": "P4/nmm", "property": "plasma frequency and Fermi velocity", "method": {"name": "r²SCAN", "program": "The DFT code and BoltzTraP2 26.3.1", "known_error": "In our tests on 28 metals, its plasma frequencies missed the measured ones by 13% in the median and were mostly too high, most of all in the magnets Fe and FeSn, at 1.7 and 2.6 times the measured."}, "notes": ["BoltzTraP2 interpolated the bands from 1365 irreducible k-points. The sums over the Fermi surface are at 300 K, without spin–orbit coupling. The plasma frequency is Drude's, unscreened. All electrons are taken to have one mean free path λ, which isn't calculated. Correlations that make electrons heavier are left out."], "values": {"plasma_frequency_eV": 3.88, "rms_fermi_velocity_1e5_m_per_s": 5.87, "resistivity_times_mean_free_path_1e-16_ohm_m2": 20.5, "lowest_plasma_frequency_eV": 2.74, "highest_plasma_frequency_eV": 4.34, "resistivity_times_mean_free_path_along_best_axis_1e-16_ohm_m2": 17.0, "resistivity_times_mean_free_path_along_worst_axis_1e-16_ohm_m2": 34.2}, "structure": {"origin_choice": 2, "cell": {"a": 4.717, "c": 10.867}, "sites": [["Ba", "2c", 0.25, 0.25, 0.241], ["Pd", "2c", 0.25, 0.25, 0.6236], ["Cu", "2a", 0.75, 0.25, 0], ["Sb", "2b", 0.75, 0.25, 0.5], ["Sb", "2c", 0.25, 0.25, 0.8766]], "relaxed_in": "r²SCAN", "starting_structure": "a calculated one from the Open Quantum Materials Database"}, "ground_state": {"method": "r²SCAN", "program": "dft", "energy_above_hull_meV_per_atom": 10, "magnetic_order": "none"}, "notes_on_the_results": {"notes": ["The plasma frequency is 4.34 eV in the ab plane and 2.74 along c, with a root mean square of 3.88. On their own k-mesh, these sums have 0.40 states per eV and atom at the Fermi level.", "The resistivity times λ is 17.0 × 10⁻¹⁶ Ω m² in the ab plane and 34.2 along c, with a harmonic mean of 20.5."]}, "run_times": {"this_property": ["r²SCAN single point with band energies (10 atoms, 196 k-points, bands at 40 k-points): 23 s on 4 vCPUs (AMD EPYC).", "r²SCAN single point with band energies, 9 runs (10 atoms, 196 k-points): from 10 s (bands at 93 k-points) to 31 s (bands at 320 k-points) on 16 vCPUs (AMD EPYC), summing to 3.2 min.", "BoltzTraP2, band interpolation and Boltzmann transport, 5 runs (10 atoms, 6 bands): from 3 s (40 irreducible k-points) to 15 s (1,365 irreducible k-points) on 4 vCPUs (AMD EPYC), summing to 32 s.", "Together these used 56 vCPU-minutes."]}}